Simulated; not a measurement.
{"formula": "SnP2S6", "space_group": "R3", "property": "cell", "units": {"volume": "Å³ per atom", "a": "Å", "c": "Å"}, "notes": ["A calculated cell leaves out zero-point and thermal expansion, unless its method names them.", "The starting structure is a calculated one from the Materials Project, with 9 atoms in the primitive cell.", "A method without structure_from relaxed the crystal itself. Its time sums all of its runs on this crystal, with any search of magnetic orders. A method with structure_from starts from that ground state, whose runs its time leaves out, and so does one with relaxed_again_from, which then relaxes the crystal by its own method. Runs on elements and free atoms, which many crystals share, are mostly left out too. Machines differ, so like runs' times can differ severalfold. K-points are counted before symmetry."], "caution": "Some of these results are doubtful; see the notes after them.", "calculated": {"the local density approximation": [{"method": "LDA", "program": "our DFT code", "values": {"volume": 21.14, "a": 5.92, "c": 18.806}, "vCPU_hours": 0.046, "longest_run": "Our DFT code, LDA relaxation (9 atoms, 4×4×4 k-mesh, 8 steps): 8 s on 4 vCPUs (AMD EPYC)"}], "GGAs": [{"method": "AM05", "program": "VASP 6.6.1", "caution": "Some of these results are doubtful; see the notes after them.", "values": {"volume": 38.03, "a": 6.072, "c": 32.158}}, {"method": "BLYP", "program": "our DFT code", "caution": "Some of these results are doubtful; see the notes after them.", "values": {"volume": 45.71, "a": 6.321, "c": 35.667}, "vCPU_hours": 0.11, "longest_run": "Our DFT code, BLYP relaxation (9 atoms, 50 k-points, 29 steps): 32 s on 4 vCPUs (AMD EPYC)"}, {"method": "PBE", "program": "VASP 6.6.1", "values": {"volume": 27.2, "a": 6.142, "c": 22.475}}, {"method": "PBE", "program": "our DFT code", "values": {"volume": 27.3, "a": 6.143, "c": 22.555}, "vCPU_hours": 0.071, "longest_run": "Our DFT code, PBE relaxation (9 atoms, 50 k-points, 11 steps): 10 s on 4 vCPUs (AMD EPYC)"}, {"method": "PBEsol", "program": "our DFT code", "values": {"volume": 22.95, "a": 6.003, "c": 19.851}, "vCPU_hours": 0.064, "longest_run": "Our DFT code, PBEsol relaxation (9 atoms, 50 k-points, 8 steps): 7 s on 4 vCPUs (AMD EPYC)"}, {"method": "PBEsol", "program": "VASP 6.6.1", "values": {"volume": 22.94, "a": 6.004, "c": 19.839}}, {"method": "revPBE", "program": "our DFT code", "caution": "Some of these results are doubtful; see the notes after them.", "values": {"volume": 33.97, "a": 6.237, "c": 27.221}, "vCPU_hours": 0.083, "longest_run": "Our DFT code, revPBE relaxation (9 atoms, 50 k-points, 18 steps): 19 s on 4 vCPUs (AMD EPYC)"}, {"method": "RPBE", "program": "our DFT code", "caution": "Some of these results are doubtful; see the notes after them.", "values": {"volume": 31.38, "a": 6.261, "c": 24.957}, "vCPU_hours": 0.12, "longest_run": "Our DFT code, RPBE relaxation (9 atoms, 196 k-points, 2 steps): 18 s on 16 vCPUs (Intel Xeon)"}], "GGAs with dispersion forces": [{"method": "BEEF-vdW", "program": "VASP 6.6.1", "values": {"volume": 25.38, "a": 6.154, "c": 20.887}}, {"method": "optB86b-vdW", "program": "VASP 6.6.1", "values": {"volume": 22.56, "a": 6.029, "c": 19.346}}, {"method": "optB88-vdW", "program": "VASP 6.6.1", "values": {"volume": 23.01, "a": 6.07, "c": 19.474}}, {"method": "PBE+D3", "program": "our DFT code", "values": {"volume": 22.12, "a": 5.995, "c": 19.193}, "vCPU_hours": 0.047, "longest_run": "Our DFT code, PBE+D3 relaxation (9 atoms, 50 k-points, 8 steps): 7 s on 4 vCPUs (AMD EPYC)"}, {"method": "rev-vdW-DF2", "program": "VASP 6.6.1", "values": {"volume": 22.59, "a": 6.034, "c": 19.344}}, {"method": "revPBE+D3", "program": "our DFT code", "values": {"volume": 21.02, "a": 5.937, "c": 18.59}, "vCPU_hours": 0.054, "longest_run": "Our DFT code, revPBE+D3 relaxation (9 atoms, 50 k-points, 8 steps): 7 s on 4 vCPUs (AMD EPYC)"}, {"method": "rVV10", "program": "VASP 6.6.1", "values": {"volume": 23.07, "a": 6.09, "c": 19.39}}, {"method": "vdW-DF-cx", "program": "VASP 6.6.1", "values": {"volume": 22.21, "a": 5.999, "c": 19.24}}, {"method": "vdW-DF2", "program": "VASP 6.6.1", "values": {"volume": 25.37, "a": 6.254, "c": 20.222}}, {"method": "vdW-DF3-opt2", "program": "VASP 6.6.1", "values": {"volume": 22.28, "a": 6.016, "c": 19.188}}], "meta-GGAs": [{"method": "LAK", "program": "VASP 6.6.1", "values": {"volume": 23.99, "a": 6.109, "c": 20.037}}, {"method": "MS2", "program": "VASP 6.6.1", "values": {"volume": 24.76, "a": 6.078, "c": 20.893}}, {"method": "OFR2", "program": "VASP 6.6.1", "values": {"volume": 23.06, "a": 6.027, "c": 19.792}}, {"method": "r²SCAN", "program": "our DFT code", "values": {"volume": 23.98, "a": 6.068, "c": 20.3}, "vCPU_hours": 0.13, "longest_run": "Our DFT code, r²SCAN relaxation (9 atoms, 50 k-points, 8 steps): 22 s on 4 vCPUs (Intel Xeon)"}, {"method": "r²SCAN", "program": "VASP 6.6.1", "values": {"volume": 23.96, "a": 6.068, "c": 20.291}}, {"method": "r²SCAN", "program": "ABINIT 10.8.3", "values": {"volume": 24.02, "a": 6.074, "c": 20.298}}, {"method": "r²SCAN+D3", "program": "our DFT code", "values": {"volume": 22.57, "a": 6.011, "c": 19.471}, "vCPU_hours": 0.064, "longest_run": "Our DFT code, r²SCAN+D3 relaxation (9 atoms, 50 k-points, 8 steps): 9 s on 4 vCPUs (AMD EPYC)"}, {"method": "r²SCAN+D4", "program": "our DFT code", "values": {"volume": 22.81, "a": 6.023, "c": 19.607}, "vCPU_hours": 0.063, "longest_run": "Our DFT code, r²SCAN+D4 relaxation (9 atoms, 50 k-points, 8 steps): 8 s on 4 vCPUs (AMD EPYC)"}, {"method": "r²SCAN+rVV10", "program": "our DFT code", "values": {"volume": 22.62, "a": 6.017, "c": 19.484}, "vCPU_hours": 0.1, "longest_run": "Our DFT code, r²SCAN+rVV10 relaxation (9 atoms, 50 k-points, 8 steps): 25 s on 4 vCPUs (Intel Xeon Platinum 8488C)"}, {"method": "SCAN", "program": "VASP 6.6.1", "values": {"volume": 23.54, "a": 6.049, "c": 20.055}}], "hybrid functionals": [{"method": "B3LYP", "program": "our DFT code", "caution": "Some of these results are doubtful; see the notes after them.", "values": {"volume": 40.77, "a": 6.207, "c": 32.987}, "vCPU_hours": 0.69, "longest_run": "Our DFT code, B3LYP relaxation (9 atoms, 25 k-points, 20 steps): 69 s on 16 vCPUs (AMD EPYC)"}, {"method": "HSE06", "program": "our DFT code", "values": {"volume": 26.1, "a": 6.071, "c": 22.073}, "vCPU_hours": 0.4, "longest_run": "Our DFT code, r²SCAN relaxation (9 atoms, 50 k-points, 8 steps): 22 s on 4 vCPUs (Intel Xeon)"}, {"method": "HSE06", "program": "VASP 6.6.1", "values": {"volume": 26.23, "a": 6.07, "c": 22.194}}, {"method": "HSE06+D3", "program": "our DFT code", "values": {"volume": 21.49, "a": 5.934, "c": 19.024}, "vCPU_hours": 0.36, "longest_run": "Our DFT code, HSE06 single point with band energies (9 atoms, 4×4×4 k-mesh, bands at 4 k-points): 43 s on 16 vCPUs (Intel Xeon)"}, {"method": "HSEsol", "program": "our DFT code", "values": {"volume": 23.16, "a": 5.986, "c": 20.15}, "vCPU_hours": 0.89, "longest_run": "Our DFT code, HSEsol relaxation (9 atoms, 25 k-points, 8 steps): 2.2 min on 16 vCPUs (AMD EPYC)"}, {"method": "PBE0", "program": "our DFT code", "values": {"volume": 26.07, "a": 6.066, "c": 22.094}, "vCPU_hours": 0.32, "longest_run": "Our DFT code, r²SCAN relaxation (9 atoms, 50 k-points, 8 steps): 22 s on 4 vCPUs (Intel Xeon)"}, {"method": "r²SCAN0", "program": "our DFT code", "values": {"volume": 23.72, "a": 6.029, "c": 20.339}, "vCPU_hours": 0.33, "longest_run": "Our DFT code, r²SCAN0 single point with band energies (9 atoms, 50 k-points, bands at 5 k-points): 34 s on 16 vCPUs (Intel Xeon)"}, {"method": "r²SCANh", "program": "our DFT code", "values": {"volume": 23.86, "a": 6.052, "c": 20.311}, "vCPU_hours": 0.29, "longest_run": "Our DFT code, r²SCANh relaxation (9 atoms, 25 k-points, 6 steps): 26 s on 16 vCPUs (Intel Xeon)"}]}, "without_a_value": [{"methods": ["revTPSS in VASP"], "why": "Our set-up doesn't run it."}, {"methods": ["r²SCAN-L in VASP"], "why": "Our set-up doesn't run it."}], "notes_on_the_results": {"notes_on_several_methods": [{"methods": ["AM05", "BLYP", "revPBE", "B3LYP"], "note": "Its relaxation moved far from the starting structure, so its bonding may differ from the real crystal's."}, {"methods": ["AM05", "BLYP", "revPBE", "RPBE", "B3LYP"], "note": "Its layers, chains or molecules are all but unbound in this functional, so its volume probably depends on where the relaxation stopped."}]}}